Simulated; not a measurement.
{"formula": "AgPbAsTe3", "space_group": "P2_1/m", "property": "relaxed structure and formation energy", "method": {"name": "r²SCAN+rVV10", "program": "dft"}, "notes": ["A learned potential took the relaxation's first steps, and DFT finished it. No distortion of lower symmetry was looked for, except any that an order of spins or orbitals brings, so the crystal may be unstable against one.", "The values with spin–orbit coupling rest on a further run, with no atom moved. All the others leave it out. In our tests on four compounds of Pb, formation energies lay 0.12 eV per atom below measured enthalpies on average without the coupling, and 0.03 below with it.", "The hull is built from a list of measured and predicted phases of these elements, in the same method. Most of those were relaxed by a learned potential and then loosely by DFT, which in a few left the potential's cell as it was.", "In our tests the cohesive energies of 22 transition metals missed by 0.4 eV per atom on average, and a compound carries its elements' errors in proportion.", "Without spin–orbit coupling, which lowers free atoms of Tl, Pb, Bi and Po, the cohesive energy is too high.", "A label such as Te1 counts that element's sites, in the structure's order.", "The formation energy is relative to fcc Ag, fcc Pb, grey As and trigonal Te.", "Our list of phases has no other structure of this formula, so none was compared.", "r²SCAN+rVV10 puts Cu's and Ag's filled d levels too high, so such a compound's gap is typically 0.6 to 1.1 eV too narrow, and can close.", "With spin–orbit coupling a gap in r²SCAN+rVV10 is usually too narrow, so it needn't be nearer the real one than the gap without."], "caution": "Some of these results are doubtful; see the notes after them.", "structure": {"cell": {"a": 8.576, "b": 4.234, "c": 9.721, "beta": 102.76}, "sites": [["Ag", "2e", 0.0677, 0.25, 0.0915], ["Pb", "2e", 0.206, 0.25, 0.7823], ["As", "2e", 0.6783, 0.25, 0.6194], ["Te", "2e", 0.1052, 0.25, 0.385], ["Te", "2e", 0.5608, 0.25, 0.342], ["Te", "2e", 0.7244, 0.25, 0.9714]], "relaxed_in": "r²SCAN+rVV10", "before_relaxation": {"source": "a calculated one from the Alexandria database", "space_group": "P2_1/m", "cell": {"a": 8.749, "b": 4.274, "c": 9.741, "beta": 101.79}, "sites": [["Ag", "2e", 0.0665, 0.25, 0.0948], ["Pb", "2e", 0.1985, 0.25, 0.779], ["As", "2e", 0.6745, 0.25, 0.6211], ["Te", "2e", 0.1113, 0.25, 0.3902], ["Te", "2e", 0.5608, 0.25, 0.3416], ["Te", "2e", 0.7303, 0.25, 0.9722]]}}, "values": {"formation_energy_eV_per_atom": -0.142, "energy_above_hull_meV_per_atom": 44, "cohesive_energy_eV_per_atom": 2.95, "band_gap_eV": 0.63, "gap_is_direct": false, "least_direct_gap_eV": 0.67, "density_g_per_cm3": 7.46, "volume_Å3_per_atom": 28.69, "magnetic_order": "none", "formation_energy_with_spin_orbit_eV_per_atom": -0.114, "band_gap_with_spin_orbit_eV": 0.42, "least_direct_gap_with_spin_orbit_eV": 0.57, "dimensions_of_bonding": 3, "is_polar": false, "nearest_neighbours_Å": {"As–Te": 2.66, "Ag–Te": 2.8, "Pb–Te": 3.15}, "neighbours": {"Ag": "4 Te (1 at 2.80 and 3 at 2.92 Å), 2 Ag at 2.84 Å and 3 Pb (1 at 3.47 and 2 at 3.57 Å) [AgTe₄ tetrahedron, angles 93 to 122°]", "Pb": "7 Te at 3.15 to 3.77 Å and 3 Ag (1 at 3.47 and 2 at 3.57 Å) [1 more Te at 4.42 Å]", "As": "5 Te (1 at 2.66, 2 at 2.82 and 2 at 3.03 Å)", "Te1": "1 Ag at 2.80 Å, 2 As at 2.82 Å and 3 Pb (2 at 3.51 and 1 at 3.77 Å)", "Te2": "3 As (1 at 2.66 and 2 at 3.03 Å) and 2 Pb at 3.32 Å", "Te3": "3 Ag at 2.92 Å and 2 Pb at 3.15 Å"}, "lowest_mixture_of_other_formulas": [{"formula": "As2Te3", "space_group": "C2/m", "share_of_atoms": 0.417, "formation_energy_eV_per_atom": -0.007, "structure_is_from": "the Materials Project"}, {"formula": "PbTe", "space_group": "Fm-3m", "share_of_atoms": 0.333, "formation_energy_eV_per_atom": -0.489, "structure_is_from": "the Materials Project"}, {"formula": "Ag2Te", "space_group": "P2_1/c", "share_of_atoms": 0.25, "formation_energy_eV_per_atom": -0.081, "structure_is_from": "the Materials Project"}], "energy_above_that_mixture_meV_per_atom": 44}, "notes_on_the_results": {"notes": ["With a gap as narrow as this crystal's, r²SCAN+rVV10 can put the wrong valley lowest, as it does in Ge.", "Through its 2 As, Te1 shares an edge with 1 Te, and corners with 6 Te (Te–As–Te 95 to 173°). Through its 3 As, Te2 shares edges with 3 Te, and corners with 6 Te (Te–As–Te 89 to 173°). That count leaves out Ag and Pb.", "No moments survive from a start with parallel spins.", "The band gap is indirect, from a point near k = (0.19, 0.06, −0.31) to a point near k = (0.37, 0, −0.51). At their nearest, the two edges' k-points lie 0.19 Å⁻¹ apart. The least direct gap lies at a point near k = (0.39, 0, −0.51). Here k is in the reciprocal axes of the conventional cell.", "Spin–orbit coupling changes the gap by at most a third, and on average narrows the direct gaps by under a third of the least one, so the bands are taken not to be inverted by it."], "on_the_method": {"known_error": "On compounds with a large volume per atom in our tests, it missed measured formation enthalpies by 0.06 eV per atom and volumes by 1.7% on average. Its competing phases and elements may have used any of our builds. Put on one zero, their energies agreed within 0.13 meV per atom in nine of ten, but about one magnetic run in fifty ended in another state."}}, "run_times": {"relaxation_and_ground_state": ["The learned potential PET-MAD, first guess at the structure, which DFT may not use (12 atoms): 19 s on 4 vCPUs (AMD EPYC).", "r²SCAN+rVV10 single point, 2 runs (12 atoms): 14 s (36 k-points) and 27 s (30 k-points, spin-polarised) on 4 vCPUs (Intel Xeon).", "r²SCAN+rVV10 single point (12 atoms, 144 k-points): 15 s on 16 vCPUs (Intel Xeon).", "r²SCAN+rVV10 relaxation, 2 runs (12 atoms): 16 s (120 k-points, 2 steps) and 24 s (60 k-points, 11 steps) on 16 vCPUs (Intel Xeon).", "r²SCAN+rVV10 single point with band energies, 4 runs (12 atoms, 72 k-points): from 9 s (bands at 20 k-points) to 16 s (bands at 137 k-points) on 16 vCPUs (Intel Xeon), summing to 51 s.", "r²SCAN+rVV10+SOC single point with band energies, 2 runs (12 atoms, 36 k-points): 10 s (with a search for the band edges over many further k-points) and 22 s (bands at 16 k-points) on 16 vCPUs.", "Together these used 41 vCPU-minutes."]}}